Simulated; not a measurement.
{"what": "Modifying a surface, as before an etch: O replaced by S, on bare MgO(100)", "coverage": "4 exchanges in the cell, which is 2.8 per nm², or 1/4 for each (1×1) cell of the unreconstructed face", "series": "The coverage changes, through 1, 4, 8, 12 and 16 in the cell.", "method": "Plane-wave PAW DFT in our DFT code, with a smooth cutoff centred on 570 eV, a Γ-centred 2×2 mesh, a dipole correction, and Gaussian smearing of 0.02 eV, extrapolated to zero. Slabs and gases were relaxed in r²SCAN+rVV10. RPBE, rev-vdW-DF2 and HSE06 are single points on the r²SCAN+rVV10 structures and lattice, and of those only rev-vdW-DF2 has dispersion. The cell keeps the untreated lattice, so a modified layer can be strained. Energies have no zero-point, thermal or spin–orbit terms, and none is a barrier. Each slab's energy had a search for lower electronic states, spin-polarised ones included (a lighter one in HSE06). Each gas is the lowest of a few shapes, in each functional's own lowest spin, which needn't be the measured ground state.", "starting_surface": "Mg₄₈O₄₈, over 140.8 Å². The slab was cut from the bulk crystal, with 3 planes, of which the lowest is held. Its back is bare and relaxed.", "search": "Basin hopping with short anneals, on the learned potentials PET-MAD-XS and PET-MAD-S (1.6), which have no spin, tried 10,279 structures, with the added atoms on the surface, in its bonds and beneath it. The lowest structures at a lower coverage (repeated at other sites) were also tried here, first on a learned potential. The surface's own atoms could move, but none was added or lost beyond the exchange, which fixes only the net composition. A structure didn't count if a molecule had come off, if two like added atoms had bonded, if one lay among the held atoms, or if it stood over 6 Å above the starting top. DFT calculated 16 of them and relaxed 5, with PET-MAD-S choosing the optimiser's steps. The lowest in this cell needn't be the real surface's form, nor one that it can reach.", "known_errors": "This surface's values haven't been checked against measurements. On elemental metals, r²SCAN+rVV10 overbound 14 measured adatoms by a mean 12% of their bonds (0.41 eV), and RPBE erred by 5%. Against nine measured enthalpies of reactions among main-group gases, the bare electronic energies were off by a mean 2% (0.16 eV) in r²SCAN+rVV10, 8% in RPBE, 5% in rev-vdW-DF2 and 2% in HSE06. Against four of tungsten's fluorides, which also lack spin–orbit coupling, r²SCAN+rVV10 overbound by a mean 7% (0.9 eV). Removal energies haven't been checked against measurements, and aren't etch rates. They can jump by several eV between coverages, with how well the hole heals. Of about 1,600 whose remaining atoms another calculation also reached, a fifth were over 10% lower with the rest in its lowest known form. RPBE's removal energies can be far below the others'. In one test each on Si, TiN and HfO₂, relaxing the slabs in RPBE at its own volume raised them by 1, 5 and 19% (up to 0.65 eV), which closed under a fifth of that difference. A second search, twice as hard and from another seed, ended over 0.05 eV a cell above or below the first in 3 of 78 plain overlayers, and in 33 of 76 rebuilt layers. Those 33 differed by a median 3% of the mean reaction energy (0.04 eV), and four by over 10%. On the same structures and one k-point, VASP differed from our DFT code by a mean 0.7% in both 173 reaction energies (0.01 eV) and 100 removal energies (0.03 eV).", "lowest_structure_in_r²SCAN+rVV10": "The added atoms lie on the surface, and break none of its back bonds.", "reaction_energies_eV (negative is downhill)": [{"reaction": "O(surface) + H₂S(g) → S(surface) + H₂O(g)", "mean_from_the_starting_surface": {"r²SCAN+rVV10": 0.33, "RPBE": 0.4, "rev-vdW-DF2": 0.44, "HSE06": 0.21}, "methods_on_its_sign": "they agree", "mean_from_1_to_4_in_the_cell": {"r²SCAN+rVV10": 0.39, "RPBE": 0.45, "rev-vdW-DF2": 0.49, "HSE06": 0.27}}, {"reaction": "O(surface) + 1/2 S₂(g) → S(surface) + 1/2 O₂(g)", "mean_from_the_starting_surface": {"r²SCAN+rVV10": 2.0, "RPBE": 2.0, "rev-vdW-DF2": 2.09, "HSE06": 1.88}, "methods_on_its_sign": "they agree"}], "the_modified_layer": {"about": "All in r²SCAN+rVV10, as means over each group. For the surface's own atoms, two numbers are the values before and after the modification. Bonds are judged by distance. A back bond joins two of the starting surface's atoms, other than H and terminal groups, and counts as broken once it's 25% longer or another atom has gone into it. ICOHP (more negative for a stronger covalent bond, and not a bond energy) and the bond order ICOBI come from our DFT code's own, still provisional projection, and compare only between bonds of the same elements. Bader's charges are left out where their basins are in doubt. Löwdin's depend on the projection, and show only trends.", "added_atoms": [{"atoms": "4 S, bonded to 4 Mg", "height_over_those_Å": 1.05, "Bader_charge_e": -1.66, "Löwdin_charge_e": -1.25, "S–Mg": {"length_Å": 2.426, "ICOHP_eV": -1.62, "ICOBI": 0.23}}], "lowest_and_highest_added_atom_over_the_starting_top_Å": [1.08, 1.08], "mean_distance_to_the_nearest_like_added_atom_Å": {"S": 5.93}, "the_surface's_atoms": [{"atoms": "16 Mg, bonded to 1 S of the added atoms", "rise_Å": 0.07, "Bader_charge_e": [1.74, 1.73], "change_of_Löwdin_charge_e": -0.03, "back_bonds_an_atom": {"before": 5.0, "kept": 4.0, "lost_in_the_exchange": 1.0}, "kept_back_bonds": {"to": "O", "length_Å": [2.094, 2.089], "ICOHP_eV": [-1.36, -1.33], "ICOBI": [0.159, 0.15]}}], "broken_back_bonds_in_the_cell": 0}, "levels_eV": {"about": "The edges are the highest filled and lowest empty levels on the mesh, from the vacuum over the top face. The whole slab's are often states of its untreated back, so the upper half's take only levels with a third or more of their weight above about the starting slab's middle, and can jump by 1 eV or more as a level crosses that share. They are a thin slab's, which may be surface states, and aren't the bulk's ionisation energy or electron affinity.", "edges": {"r²SCAN+rVV10": {"before": {"whole_slab": [-5.46, -1.36], "upper_half": [-5.46, -1.36]}, "after": {"whole_slab": [-6.45, -3.02], "upper_half": [-6.45, -1.8]}}, "HSE06": {"before": {"whole_slab": [-6.11, -1.23], "upper_half": [-6.11, -1.23]}, "after": {"whole_slab": [-6.97, -2.94], "upper_half": [-6.97, -1.7]}}}, "rise_of_the_vacuum_level_over_the_held_atoms'_potential": {"r²SCAN+rVV10": 1.82, "RPBE": 1.74, "rev-vdW-DF2": 1.7, "HSE06": 1.87}}, "other_structures": {"others_that_r²SCAN+rVV10_relaxed_to_within_0.01_to_0.2_eV_a_cell": 1, "some_with_other_sites_or_bonds (which needn't be the next lowest)": [{"r²SCAN+rVV10_energy_above_this_one_eV_a_cell": 0.97, "added_atoms": "3 S bonded to 4 Mg; 1 S bonded to 5 Mg. Broken bonds of the surface's own: 2."}]}, "structure": {"about": "Relaxed in r²SCAN+rVV10, in Cartesian Å, and without its 32 deepest atoms.", "cell": [[11.866, 0.0, 0.0], [0.0, 11.866, 0.0], [0.0, 0.0, 24.0]], "added": ["S 1.46 1.48 7.32", "S 7.40 1.48 7.32", "S 4.43 7.41 7.32", "S 10.36 7.41 7.32"], "others": ["Mg 0.05 8.95 6.27", "Mg 0.05 5.87 6.27", "Mg 3.02 3.01 6.27", "Mg 8.81 8.95 6.27", "Mg 8.95 3.01 6.27", "Mg 11.77 3.01 6.27", "Mg 2.88 8.95 6.27", "Mg 3.02 11.80 6.27", "Mg 5.84 11.80 6.27", "Mg 5.84 3.01 6.27", "Mg 5.99 5.87 6.27", "Mg 5.99 8.95 6.27", "Mg 8.81 5.87 6.27", "Mg 8.95 11.80 6.27", "Mg 11.77 11.80 6.27", "Mg 2.88 5.87 6.27", "O 7.40 4.45 6.20", "O 10.36 10.38 6.20", "O 1.46 4.45 6.20", "O 1.46 10.37 6.20", "O 4.43 10.38 6.20", "O 7.40 10.37 6.20", "O 4.43 4.44 6.20", "O 10.36 4.44 6.20", "O 1.46 7.41 6.16", "O 4.43 1.48 6.16", "O 7.40 7.41 6.16", "O 10.36 1.48 6.16", "Mg 1.46 7.41 4.14", "Mg 4.43 1.48 4.14", "Mg 7.40 7.41 4.14", "Mg 10.36 1.48 4.14", "Mg 4.43 10.37 4.14", "Mg 7.40 4.44 4.14", "Mg 7.40 10.38 4.14", "Mg 10.36 10.37 4.14", "Mg 1.46 4.44 4.14", "Mg 1.46 10.38 4.14", "Mg 4.43 4.45 4.14", "Mg 10.36 4.45 4.14", "O 8.90 8.88 4.13", "O 0.01 0.01 4.13", "O 0.01 2.94 4.13", "O 2.97 5.94 4.13", "O 2.97 8.88 4.13", "O 5.94 0.01 4.13", "O 5.94 2.94 4.13", "O 8.90 5.94 4.13", "O 11.82 5.94 4.13", "O 11.82 8.88 4.13", "O 2.92 0.01 4.13", "O 5.89 5.94 4.13", "O 5.89 8.88 4.13", "O 8.86 0.01 4.13", "O 8.86 2.94 4.13", "O 2.92 2.94 4.13", "Mg 4.43 7.41 4.04", "Mg 1.46 1.48 4.04", "Mg 7.40 1.48 4.04", "Mg 10.36 7.41 4.04"]}, "run_times": ["r²SCAN+rVV10 relaxation of the starting surface in our DFT code, with other functionals' single points (96 atoms): 592 s on 16 vCPUs (AMD EPYC).", "r²SCAN+rVV10 relaxations of a gas in our DFT code, with other functionals' single points, 4 runs (2 to 3 atoms): 143 to 800 s each on 8 vCPUs (AMD EPYC).", "relaxations with the treatment undone, on the learned potential PET-MAD-S (1.6): 136 s on 16 vCPUs (AMD EPYC).", "HSE06 single points in our DFT code, from r²SCAN+rVV10's states (96 atoms): 1,001 s on 32 vCPUs (AMD EPYC 9755).", "basin hopping on the learned potentials PET-MAD-XS and PET-MAD-S (1.6), 2 runs (96 atoms): 912 to 1,150 s each on 16 vCPUs (AMD EPYC, Intel Xeon).", "r²SCAN+rVV10 relaxations of a coverage's candidates in our DFT code, with other functionals' single points (96 atoms): 894 s on 16 vCPUs (AMD EPYC).", "relaxations with a learned potential, and not DFT, 2 runs (96 atoms): 1 to 2 s each on one shared H100.", "HSE06 single points in our DFT code, from r²SCAN+rVV10's states (96 atoms): 35 s on one H100."]}